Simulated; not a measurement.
{"formula": "TiVO3", "space_group": "R-3", "property": "electronic permittivity and Born charges", "method": {"name": "HSE06 perturbation theory, with the ions held, on the structure from r²SCAN+U (U = 1.4 eV on Ti and 1 eV on V), in its magnetic order", "program": "dft", "known_error": "In our tests of HSE06 on 15 magnetic insulators, beside four in which it gave no value or didn't finish, the electronic permittivity was typically 6% from the measured one, and no crystal's mean error was much over 10%, except in two compounds of Eu, whose values were 20 and 51% too high."}, "notes": ["The indices and the reflectance, at normal incidence, hold well below the gap and above the vibrations, and the polarisability is by Clausius and Mossotti's relation. A single permittivity is a mean over directions, and the single index and the reflectance follow from the mean electronic permittivity. The principal indices are listed lowest first, and the birefringence is their spread.", "Tensors have x along a and y in the plane of a and b, and a Born tensor is that of the atom at its site's listed position, with a row for each direction of the field.", "The structure's stability wasn't tested in HSE06.", "The remaining notes are on the crystal's structure and ground state.", "In our tests on oxides, the gap in r²SCAN with a U missed measured ones by 0.5 eV on average, and was about as often too wide as too narrow.", "r²SCAN+U can choose the wrong magnetic order, or give one to a crystal that really has none."], "caution": "Some of these results are doubtful; see the notes after them.", "values": {"electronic_permittivity": 7.72, "refractive_index": 2.78, "principal_refractive_indices": [2.686, 2.686, 2.954], "birefringence": 0.268, "reflectance_below_the_gap": 0.221, "electronic_polarisability_Å3_per_formula_unit": 8.66, "electronic_permittivity_tensor": [[7.21, 0, 0], [0, 7.21, 0], [0, 0, 8.72]], "born_charges_e": [{"site": "Ti", "mean": 5.87, "tensor": [[5.93, -0.09, 0], [0.09, 5.93, 0], [0, 0, 5.73]]}, {"site": "V", "mean": 1.52, "tensor": [[1.86, -0.01, 0], [0.01, 1.86, 0], [0, 0, 0.85]]}, {"site": "O", "mean": -2.46, "tensor": [[-1.86, -0.25, -0.64], [-0.32, -3.34, -0.41], [-0.72, -0.78, -2.19]]}]}, "structure": {"cell": {"a": 5.081, "c": 14.08}, "sites": [["Ti", "6c", 0, 0, 0.1466], ["V", "6c", 0, 0, 0.3465], ["O", "18f", 0.0177, 0.3162, 0.7542]], "relaxed_in": "r²SCAN+U (U = 1.4 eV on Ti and 1 eV on V)", "starting_structure": "a calculated one from the Materials Project"}, "ground_state": {"method": "r²SCAN+U", "program": "dft", "energy_above_hull_meV_per_atom": 0, "magnetic_order": "antiferromagnetic"}, "notes_on_the_results": {"notes": ["Where the gap without exact exchange is narrow or closed, as it is here, HSE06's electronic permittivity can be far off."]}, "run_times": {"this_property": ["HSE06 single point (20 atoms, 49 k-points, spin-polarised): 4.2 min on 16 vCPUs (AMD EPYC).", "HSE06 DFPT permittivity and Born charges with their ground state (20 atoms, 49 k-points, spin-polarised): 91 min on 16 vCPUs (Intel Xeon).", "Together these used 25 vCPU-hours."]}}